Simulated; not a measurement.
{"pair": "Ne–Nb", "atomic_numbers": [10, 41], "series": ["Short-range repulsion between Ne and another atom", "Short-range repulsion between Nb and another atom"], "about": "The energy of two neutral atoms as they're pushed together, over that of the separate atoms in the same method. It sets how an ion scatters and slows in plasma etching, sputtering and implantation. Each value is that of the lowest electronic state found with the nuclei at rest. A real collision can be too fast to stay in that state, and can eject electrons, and in a solid the neighbours change the last few eV.", "method": "All-electron calculations in PySCF, spin-unrestricted, with scalar relativity (spin-free X2C), Gaussian nuclei, density fitting and no spin–orbit coupling. The basis is Dyall's uncontracted all-electron triple-zeta one, to which we added even-tempered diffuse functions, and d and f functions in its gaps. It has no counterpoise correction. Of the functionals, r²SCAN is the main one, and only ωB97M-V has a term for dispersion.", "search": "At each distance r²SCAN searched the spins and the numbers of filled σ, π, δ and φ orbitals, in the like double-zeta basis, with real orbitals and the symmetry C2v. It moved one electron at a time, tried the neighbouring distances' configurations and orbitals, and tried opposite spins on the two atoms. The other methods ranked up to twelve of its configurations within 2 eV of its lowest, in that basis. Its own lowest few and each of theirs were then run in the triple-zeta basis, where each method gives its lowest. They all start from r²SCAN's orbitals, so they can miss a state that it puts higher or lacks, as where Hartree–Fock would part the two spins further, or slide into another of the same symmetry. No solution's stability was tested, so one may be a saddle point, and too high. For each free atom, up to eight within 2 eV were run in every method. A d-block atom was also run from every high-spin filling of its s and d orbitals, and of their hybrids. Under about 100 eV, Hartree–Fock then made a like search of its own for the pair, and gives the lower of its two results. MP2 and CCSD(T) weren't run on that search's states.", "correlated_methods": "CCSD(T) is unrestricted MP2 in the triple-zeta basis, plus the difference between CCSD(T) and MP2 in the double-zeta one, without its highest empty orbitals. For the pair it's the lowest over the configurations that are lowest in r²SCAN, ωB97M-V or MP2. A run with an amplitude over 0.6 has broken down, and isn't counted, for the pair or for an atom. CCSD(T) also needs the same Hartree–Fock determinant in both bases. So under 100 eV it isn't given where a jump in the difference between their MP2 correlation energies suggests otherwise, as at about 0.2% of points. MP2 and CCSD(T) correlate the outer 31 of the 51 electrons, and are given only at distances where a gap still lies between those and the rest. In MP2 tests of four heavy pairs that freeze shallow shells, that raised the repulsion by up to 4% at 20 to 110 eV, and by up to 16% at a few eV.", "formulas": "ZBL, Kr–C and Molière aren't calculations of this pair. They're the general screened Coulomb formulas that simulators of sputtering and implantation use, with the last two on Firsov's screening length, as in SDTrimSP's manual (Mutzke et al., report IPP 2019-02).", "numerical_checks": "A sample of 89 pairs was searched again, about twice as widely. Atoms with open d shells are the hardest to search, and there is one such atom in 39 of those pairs, and two in 14. Of the sample's 1845 distances, the second search was over 0.05 eV lower at 5 (at worst by 0.08 eV, for Mg–La at 2.2 Å, or 4% of its energy of 2.11 eV), and the first at 4 (at worst by 0.12 eV, for Br–Zr at 2 Å, or 7.1% of its energy of -1.67 eV). At 24 test geometries of 12 pairs, a much finer grid, exact integrals on the same density, and dropping fewer nearly dependent functions each moved r²SCAN's repulsion by at most 0.004 eV, and at most 0.7%.", "lab_check": "This sort of pair hasn't been checked against measurements, which we have only for pairs of noble gases. Pairs of noble gases missed our check against 26 curves of 14 pairs, which were fitted to the scattering of fast beams between 1954 and 1974, and mostly come from one review (Leonas, Sov. Phys. Usp. 15, 266 (1973)). At the middles of those curves, from 0.4 to 78 eV, r²SCAN's closest approach is off by a mean 5.4% (the mark was 5%, the signed mean is +3.7% and the worst 13%), CCSD(T)'s by 5.4% and the ZBL formula's by 9.7%. In its changes between pairs, of a mean 0.61 Å, r²SCAN is off by 21% (the mark was a third), with the right sign in 219 of the 222 over 0.1 Å.", "free_atoms_in_r²SCAN": {"Ne": {"spin": 0, "highest_filled_level_eV": -13.97}, "Nb": {"spin": 5, "highest_filled_level_eV": -3.63}}, "energies_eV": [{"distance_Å": 0.2, "r²SCAN": 7807.9, "LDA": 7794.4, "PBE0": 7805.9, "ωB97M-V": 7808.6, "Hartree–Fock": 7817.7, "ZBL": 7686.1, "Kr–C": 7658.3, "Molière": 7415.9}, {"distance_Å": 0.25, "r²SCAN": 4873.1, "LDA": 4862.1, "PBE0": 4871.2, "ωB97M-V": 4873.3, "Hartree–Fock": 4880.3, "ZBL": 4779.7, "Kr–C": 4809.8, "Molière": 4742.9}, {"distance_Å": 0.3, "r²SCAN": 3179.1, "LDA": 3169.6, "PBE0": 3177.3, "ωB97M-V": 3178.8, "Hartree–Fock": 3184.0, "MP2": 3179.6, "CCSD(T)": 3180.0, "ZBL": 3143.2, "Kr–C": 3195.7, "Molière": 3237.6}, {"distance_Å": 0.35, "r²SCAN": 2166.4, "LDA": 2157.9, "PBE0": 2164.7, "ωB97M-V": 2166.0, "Hartree–Fock": 2170.4, "MP2": 2166.3, "CCSD(T)": 2166.7, "ZBL": 2154.2, "Kr–C": 2209.2, "Molière": 2313.8}, {"distance_Å": 0.4, "r²SCAN": 1537.8, "LDA": 1530.0, "PBE0": 1536.3, "ωB97M-V": 1537.5, "Hartree–Fock": 1541.6, "MP2": 1537.6, "CCSD(T)": 1538.0, "ZBL": 1524.9, "Kr–C": 1573.8, "Molière": 1709.1}, {"distance_Å": 0.45, "r²SCAN": 1128.3, "LDA": 1121.3, "PBE0": 1127.1, "ωB97M-V": 1128.1, "Hartree–Fock": 1132.4, "MP2": 1128.2, "CCSD(T)": 1128.6, "ZBL": 1108.0, "Kr–C": 1148.2, "Molière": 1293.4}, {"distance_Å": 0.5, "r²SCAN": 843.5, "LDA": 837.2, "PBE0": 842.5, "ωB97M-V": 843.4, "Hartree–Fock": 847.7, "MP2": 843.2, "CCSD(T)": 843.8, "ZBL": 822.5, "Kr–C": 854.3, "Molière": 996.7}, {"distance_Å": 0.6, "r²SCAN": 472.1, "LDA": 467.4, "PBE0": 471.2, "ωB97M-V": 471.9, "Hartree–Fock": 474.9, "MP2": 471.5, "CCSD(T)": 471.8, "ZBL": 477.0, "Kr–C": 496.0, "Molière": 615.1}, {"distance_Å": 0.7, "r²SCAN": 268.7, "LDA": 265.0, "PBE0": 267.9, "ωB97M-V": 268.3, "Hartree–Fock": 270.7, "MP2": 268.0, "CCSD(T)": 268.2, "ZBL": 291.3, "Kr–C": 302.7, "Molière": 393.1}, {"distance_Å": 0.8, "r²SCAN": 161.0, "LDA": 157.7, "PBE0": 160.2, "ωB97M-V": 160.4, "Hartree–Fock": 162.8, "MP2": 160.3, "CCSD(T)": 160.4, "ZBL": 184.9, "Kr–C": 192.0, "Molière": 257.2}, {"distance_Å": 0.9, "r²SCAN": 102.0, "LDA": 99.12, "PBE0": 101.3, "ωB97M-V": 101.3, "Hartree–Fock": 103.6, "MP2": 101.4, "CCSD(T)": 101.2, "ZBL": 120.9, "Kr–C": 125.5, "Molière": 171.2}, {"distance_Å": 1.0, "r²SCAN": 67.06, "LDA": 64.44, "PBE0": 66.5, "ωB97M-V": 66.39, "Hartree–Fock": 68.87, "MP2": 66.69, "CCSD(T)": 66.44, "ZBL": 80.94, "Kr–C": 83.9, "Molière": 115.4}, {"distance_Å": 1.1, "r²SCAN": 45.0, "LDA": 42.52, "PBE0": 44.51, "ωB97M-V": 44.35, "Hartree–Fock": 47.06, "MP2": 44.47, "CCSD(T)": 44.42, "ZBL": 55.29, "Kr–C": 57.14, "Molière": 78.6}, {"distance_Å": 1.2, "r²SCAN": 30.42, "LDA": 28.13, "PBE0": 29.99, "ωB97M-V": 29.76, "Hartree–Fock": 32.4, "MP2": 29.84, "CCSD(T)": 29.8, "ZBL": 38.44, "Kr–C": 39.47, "Molière": 53.99}, {"distance_Å": 1.3, "r²SCAN": 20.32, "LDA": 18.49, "PBE0": 20.04, "ωB97M-V": 19.83, "Hartree–Fock": 21.79, "MP2": 20.0, "CCSD(T)": 19.93, "ZBL": 27.14, "Kr–C": 27.58, "Molière": 37.34}, {"distance_Å": 1.4, "r²SCAN": 13.33, "LDA": 11.81, "PBE0": 13.17, "ωB97M-V": 12.9, "Hartree–Fock": 14.59, "MP2": 13.04, "CCSD(T)": 12.93, "ZBL": 19.43, "Kr–C": 19.44, "Molière": 25.98}, {"distance_Å": 1.5, "r²SCAN": 8.466, "LDA": 7.533, "PBE0": 8.5, "ωB97M-V": 8.387, "Hartree–Fock": 9.506, "MP2": 8.56, "CCSD(T)": 8.369, "ZBL": 14.1, "Kr–C": 13.81, "Molière": 18.17}, {"distance_Å": 1.6, "r²SCAN": 5.3, "LDA": 4.548, "PBE0": 5.357, "ωB97M-V": 5.497, "Hartree–Fock": 6.154, "MP2": 5.457, "CCSD(T)": 5.457, "ZBL": 10.35, "Kr–C": 9.871, "Molière": 12.77}, {"distance_Å": 1.8, "r²SCAN": 1.995, "LDA": 1.502, "PBE0": 2.079, "ωB97M-V": 2.159, "Hartree–Fock": 2.582, "MP2": 2.128, "CCSD(T)": 2.146, "ZBL": 5.766, "Kr–C": 5.115, "Molière": 6.372}, {"distance_Å": 2.0, "r²SCAN": 0.714, "LDA": 0.398, "PBE0": 0.807, "ωB97M-V": 0.845, "Hartree–Fock": 1.132, "MP2": 0.834, "CCSD(T)": 0.833, "ZBL": 3.336, "Kr–C": 2.69, "Molière": 3.22}, {"distance_Å": 2.2, "r²SCAN": 0.246, "LDA": 0.05, "PBE0": 0.336, "ωB97M-V": 0.357, "Hartree–Fock": 0.552, "MP2": 0.353, "CCSD(T)": 0.346, "ZBL": 1.993, "Kr–C": 1.431, "Molière": 1.644}, {"distance_Å": 2.4, "r²SCAN": 0.085, "LDA": -0.037, "PBE0": 0.163, "ωB97M-V": 0.183, "Hartree–Fock": 0.312, "MP2": 0.175, "CCSD(T)": 0.168, "ZBL": 1.222, "Kr–C": 0.768, "Molière": 0.846}, {"distance_Å": 2.6, "r²SCAN": 0.03, "LDA": -0.05, "PBE0": 0.093, "ωB97M-V": 0.116, "Hartree–Fock": 0.2, "MP2": 0.1, "CCSD(T)": 0.096, "ZBL": 0.765, "Kr–C": 0.415, "Molière": 0.439}], "closest_approach": {"about": "The turning point of a head-on collision with that energy in the centre-of-mass frame, by interpolating each method's energies.", "values": [{"energy_eV": 1, "distance_Å": {"r²SCAN": 1.935, "LDA": 1.866, "PBE0": 1.953, "ωB97M-V": 1.963, "Hartree–Fock": 2.033, "MP2": 1.96, "CCSD(T)": 1.96, "ZBL": 2.485, "Kr–C": 2.315, "Molière": 2.35}, "formulas'_errors_in_%_of_r²SCAN's_distance": {"ZBL": 28.4, "Kr–C": 19.6, "Molière": 21.4}, "of_the_methods_but_Hartree–Fock": {"spread_in_%_of_r²SCAN's_distance": 5.0, "against_ZBL": "all stop the atoms closer together"}}, {"energy_eV": 3, "distance_Å": {"r²SCAN": 1.717, "LDA": 1.678, "PBE0": 1.722, "ωB97M-V": 1.73, "Hartree–Fock": 1.765, "MP2": 1.727, "CCSD(T)": 1.729, "ZBL": 2.04, "Kr–C": 1.966, "Molière": 2.021}, "formulas'_errors_in_%_of_r²SCAN's_distance": {"ZBL": 18.8, "Kr–C": 14.5, "Molière": 17.7}, "of_the_methods_but_Hartree–Fock": {"spread_in_%_of_r²SCAN's_distance": 3.1, "against_ZBL": "all stop the atoms closer together"}}, {"energy_eV": 10, "distance_Å": {"r²SCAN": 1.464, "LDA": 1.438, "PBE0": 1.463, "ωB97M-V": 1.459, "Hartree–Fock": 1.488, "MP2": 1.463, "CCSD(T)": 1.459, "ZBL": 1.611, "Kr–C": 1.596, "Molière": 1.67}, "formulas'_errors_in_%_of_r²SCAN's_distance": {"ZBL": 10.1, "Kr–C": 9.0, "Molière": 14.1}, "of_the_methods_but_Hartree–Fock": {"spread_in_%_of_r²SCAN's_distance": 1.8, "against_ZBL": "all stop the atoms closer together"}}, {"energy_eV": 30, "distance_Å": {"r²SCAN": 1.203, "LDA": 1.184, "PBE0": 1.2, "ωB97M-V": 1.198, "Hartree–Fock": 1.22, "MP2": 1.199, "CCSD(T)": 1.198, "ZBL": 1.271, "Kr–C": 1.276, "Molière": 1.36}, "formulas'_errors_in_%_of_r²SCAN's_distance": {"ZBL": 5.6, "Kr–C": 6.0, "Molière": 13.0}, "of_the_methods_but_Hartree–Fock": {"spread_in_%_of_r²SCAN's_distance": 1.6, "against_ZBL": "all stop the atoms closer together"}}, {"energy_eV": 100, "distance_Å": {"r²SCAN": 0.904, "LDA": 0.898, "PBE0": 0.903, "ωB97M-V": 0.903, "Hartree–Fock": 0.908, "MP2": 0.903, "CCSD(T)": 0.903, "ZBL": 0.947, "Kr–C": 0.956, "Molière": 1.037}, "formulas'_errors_in_%_of_r²SCAN's_distance": {"ZBL": 4.7, "Kr–C": 5.7, "Molière": 14.7}, "of_the_methods_but_Hartree–Fock": {"spread_in_%_of_r²SCAN's_distance": 0.7, "against_ZBL": "all stop the atoms closer together"}}, {"energy_eV": 300, "distance_Å": {"r²SCAN": 0.68, "LDA": 0.677, "PBE0": 0.679, "ωB97M-V": 0.68, "Hartree–Fock": 0.681, "MP2": 0.679, "CCSD(T)": 0.679, "ZBL": 0.694, "Kr–C": 0.702, "Molière": 0.763}, "formulas'_errors_in_%_of_r²SCAN's_distance": {"ZBL": 2.1, "Kr–C": 3.3, "Molière": 12.3}, "of_the_methods_but_Hartree–Fock": {"spread_in_%_of_r²SCAN's_distance": 0.3, "against_ZBL": "all stop the atoms closer together"}}, {"energy_eV": 1000, "distance_Å": {"r²SCAN": 0.4706, "LDA": 0.4694, "PBE0": 0.4704, "ωB97M-V": 0.4706, "Hartree–Fock": 0.4713, "MP2": 0.4706, "CCSD(T)": 0.4707, "ZBL": 0.4668, "Kr–C": 0.473, "Molière": 0.4994}, "formulas'_errors_in_%_of_r²SCAN's_distance": {"ZBL": -0.8, "Kr–C": 0.5, "Molière": 6.1}, "of_the_methods_but_Hartree–Fock": {"spread_in_%_of_r²SCAN's_distance": 0.3, "against_ZBL": "all stop the atoms farther apart"}}, {"energy_eV": 3000, "distance_Å": {"r²SCAN": 0.3072, "LDA": 0.3069, "PBE0": 0.3072, "ωB97M-V": 0.3072, "Hartree–Fock": 0.3074, "MP2": 0.3072, "CCSD(T)": 0.3072, "ZBL": 0.3059, "Kr–C": 0.3082, "Molière": 0.3108}, "formulas'_errors_in_%_of_r²SCAN's_distance": {"ZBL": -0.4, "Kr–C": 0.3, "Molière": 1.2}, "of_the_methods_but_Hartree–Fock": {"spread_in_%_of_r²SCAN's_distance": 0.1, "against_ZBL": "all stop the atoms farther apart"}}]}, "momentum_transfer_cross_section": {"about": "The classical scattering integral of 1 − cos θ over the impact area, at that energy in the centre-of-mass frame, by our own quadrature. A calculated curve counts only where it's positive, so the pair's attraction is left out. The nuclear stopping is the energy that the moving atom loses to one at rest, integrated over the impact area, and so is that area times half its loss in a head-on collision. It's for the elements' mean masses, and leaves out electronic stopping.", "values": [{"energy_eV": 100, "area_Å²": {"r²SCAN": 3.11, "LDA": 3.05, "PBE0": 3.09, "ωB97M-V": 3.09, "Hartree–Fock": 3.15, "MP2": 3.09, "CCSD(T)": 3.09, "ZBL": 3.39, "Kr–C": 3.46, "Molière": 4.02}, "formulas'_errors_in_%_of_r²SCAN's_area": {"ZBL": 9.0, "Kr–C": 11.1, "Molière": 29.4}, "nuclear_stopping": {"Ne on Nb": {"energy_in_the_laboratory_eV": 122, "eV_Å²": {"r²SCAN": 111.0, "ZBL": 121.0}}, "Nb on Ne": {"energy_in_the_laboratory_eV": 560, "eV_Å²": {"r²SCAN": 511.0, "ZBL": 557.0}}}}, {"energy_eV": 300, "area_Å²": {"r²SCAN": 1.77, "LDA": 1.75, "PBE0": 1.77, "ωB97M-V": 1.77, "Hartree–Fock": 1.78, "MP2": 1.77, "CCSD(T)": 1.77, "ZBL": 1.89, "Kr–C": 1.93, "Molière": 2.29}, "formulas'_errors_in_%_of_r²SCAN's_area": {"ZBL": 6.7, "Kr–C": 9.2, "Molière": 29.6}, "nuclear_stopping": {"Ne on Nb": {"energy_in_the_laboratory_eV": 365, "eV_Å²": {"r²SCAN": 189.0, "ZBL": 202.0}}, "Nb on Ne": {"energy_in_the_laboratory_eV": 1681, "eV_Å²": {"r²SCAN": 872.0, "ZBL": 931.0}}}}, {"energy_eV": 1000, "area_Å²": {"r²SCAN": 0.9, "LDA": 0.896, "PBE0": 0.899, "ωB97M-V": 0.9, "Hartree–Fock": 0.903, "MP2": 0.9, "CCSD(T)": 0.9, "ZBL": 0.898, "Kr–C": 0.922, "Molière": 1.06}, "formulas'_errors_in_%_of_r²SCAN's_area": {"ZBL": -0.3, "Kr–C": 2.4, "Molière": 18.1}, "nuclear_stopping": {"Ne on Nb": {"energy_in_the_laboratory_eV": 1217, "eV_Å²": {"r²SCAN": 321.0, "ZBL": 320.0}}, "Nb on Ne": {"energy_in_the_laboratory_eV": 5604, "eV_Å²": {"r²SCAN": 1480.0, "ZBL": 1480.0}}}}, {"energy_eV": 3000, "area_Å²": {"r²SCAN": 0.413, "LDA": 0.411, "PBE0": 0.413, "ωB97M-V": 0.413, "Hartree–Fock": 0.413, "MP2": 0.413, "CCSD(T)": 0.413, "ZBL": 0.409, "Kr–C": 0.418, "Molière": 0.446}, "formulas'_errors_in_%_of_r²SCAN's_area": {"ZBL": -1.0, "Kr–C": 1.2, "Molière": 8.1}, "nuclear_stopping": {"Ne on Nb": {"energy_in_the_laboratory_eV": 3652, "eV_Å²": {"r²SCAN": 442.0, "ZBL": 438.0}}, "Nb on Ne": {"energy_in_the_laboratory_eV": 16812, "eV_Å²": {"r²SCAN": 2030.0, "ZBL": 2010.0}}}}]}, "electronic_states": {"about": "In r²SCAN. The screening is the energy as a share of the bare nuclei's repulsion. The spin is the excess of electrons with one spin over those with the other, or 2S. Where S² is well over S(S + 1), the determinant mixes several spin states, and its spin needn't be the true ground state's. Other methods' spins are given where their lowest configuration's differs. A dipole is positive if the second atom's end is. The next configuration's energy is over the lowest's, and is given only where one that was run lies within 1 eV. It has to differ in its numbers of σ, π, δ or φ electrons, or of doubly filled orbitals.", "values": [{"distance_Å": 0.2, "screening": 0.265, "electrons": "23 σ, 20 π, 8 δ", "spin": 1, "S²": 0.75, "highest_filled_level_eV": -2.8, "dipole_D": -1.73, "next_configuration_eV": 0.67, "starts_tried": 5}, {"distance_Å": 0.25, "screening": 0.206, "electrons": "23 σ, 20 π, 8 δ", "spin": 1, "S²": 0.75, "highest_filled_level_eV": -2.89, "dipole_D": -1.78, "next_configuration_eV": 0.74, "starts_tried": 6}, {"distance_Å": 0.3, "screening": 0.162, "electrons": "23 σ, 20 π, 8 δ", "spin": 1, "S²": 0.75, "highest_filled_level_eV": -2.94, "dipole_D": -1.85, "next_configuration_eV": 0.39, "starts_tried": 6}, {"distance_Å": 0.35, "screening": 0.128, "electrons": "23 σ, 20 π, 8 δ", "spin": 1, "S²": 0.75, "highest_filled_level_eV": -2.96, "dipole_D": -2.01, "next_configuration_eV": 0.19, "starts_tried": 6}, {"distance_Å": 0.4, "screening": 0.104, "electrons": "23 σ, 20 π, 8 δ", "spin": 1, "S²": 0.75, "highest_filled_level_eV": -2.97, "dipole_D": -2.23, "next_configuration_eV": 0.15, "starts_tried": 6}, {"distance_Å": 0.45, "screening": 0.086, "electrons": "23 σ, 20 π, 8 δ", "spin": 1, "S²": 0.75, "highest_filled_level_eV": -2.93, "dipole_D": -2.72, "next_configuration_eV": 0.18, "starts_tried": 6}, {"distance_Å": 0.5, "screening": 0.0714, "electrons": "23 σ, 20 π, 8 δ", "spin": 1, "S²": 0.75, "highest_filled_level_eV": -2.75, "dipole_D": -4.1, "next_configuration_eV": 0.2, "starts_tried": 6}, {"distance_Å": 0.6, "screening": 0.048, "electrons": "23 σ, 20 π, 8 δ", "spin": 1, "S²": 0.75, "highest_filled_level_eV": -3.24, "dipole_D": 0.66, "next_configuration_eV": 0.88, "starts_tried": 14}, {"distance_Å": 0.7, "screening": 0.0319, "electrons": "23 σ, 20 π, 8 δ", "spin": 1, "S²": 0.75, "highest_filled_level_eV": -3.51, "dipole_D": 0.94, "starts_tried": 14}, {"distance_Å": 0.8, "screening": 0.0218, "electrons": "23 σ, 20 π, 8 δ", "spin": 1, "S²": 0.75, "highest_filled_level_eV": -3.27, "dipole_D": 0.12, "next_configuration_eV": 0.55, "starts_tried": 14}, {"distance_Å": 0.9, "screening": 0.0155, "electrons": "24 σ, 20 π, 7 δ", "spin": 1, "S²": 0.78, "highest_filled_level_eV": -3.99, "dipole_D": -1.05, "next_configuration_eV": 0.14, "starts_tried": 18}, {"distance_Å": 1.0, "screening": 0.0114, "electrons": "24 σ, 20 π, 7 δ", "spin": 1, "S²": 0.77, "highest_filled_level_eV": -3.97, "dipole_D": -1.75, "next_configuration_eV": 0.76, "starts_tried": 15}, {"distance_Å": 1.1, "screening": 0.00838, "electrons": "24 σ, 20 π, 7 δ", "spin": 1, "S²": 0.76, "highest_filled_level_eV": -3.8, "dipole_D": -2.05, "starts_tried": 17}, {"distance_Å": 1.2, "screening": 0.00618, "electrons": "24 σ, 20 π, 7 δ", "spin": 1, "S²": 0.76, "highest_filled_level_eV": -3.49, "dipole_D": -2.06, "spin_in_other_methods": {"Hartree–Fock": 3}, "next_configuration_eV": 0.32, "starts_tried": 19}, {"distance_Å": 1.3, "screening": 0.00447, "electrons": "24 σ, 21 π, 6 δ", "spin": 3, "S²": 3.8, "highest_filled_level_eV": -3.45, "dipole_D": -2.29, "next_configuration_eV": 0.35, "starts_tried": 19}, {"distance_Å": 1.4, "screening": 0.00316, "electrons": "23 σ, 22 π, 6 δ", "spin": 5, "S²": 8.75, "highest_filled_level_eV": -2.42, "dipole_D": -3.73, "spin_in_other_methods": {"LDA": 3, "PBE0": 3, "ωB97M-V": 3, "MP2": 3, "CCSD(T)": 3}, "next_configuration_eV": 0.07, "starts_tried": 21}, {"distance_Å": 1.5, "screening": 0.00215, "electrons": "23 σ, 22 π, 6 δ", "spin": 5, "S²": 8.75, "highest_filled_level_eV": -2.68, "dipole_D": -2.96, "spin_in_other_methods": {"LDA": 3, "ωB97M-V": 3, "MP2": 3, "CCSD(T)": 3}, "next_configuration_eV": 0.45, "starts_tried": 16}, {"distance_Å": 1.6, "screening": 0.00144, "electrons": "23 σ, 22 π, 6 δ", "spin": 5, "S²": 8.75, "highest_filled_level_eV": -2.93, "dipole_D": -2.42, "spin_in_other_methods": {"ωB97M-V": 3, "CCSD(T)": 3}, "next_configuration_eV": 0.74, "starts_tried": 16}, {"distance_Å": 1.8, "screening": 0.000608, "electrons": "23 σ, 22 π, 6 δ", "spin": 5, "S²": 8.75, "highest_filled_level_eV": -3.21, "dipole_D": -1.76, "next_configuration_eV": 0.87, "starts_tried": 16}, {"distance_Å": 2.0, "screening": 0.000242, "electrons": "23 σ, 22 π, 6 δ", "spin": 5, "S²": 8.75, "highest_filled_level_eV": -3.29, "dipole_D": -1.4, "next_configuration_eV": 0.88, "starts_tried": 16}, {"distance_Å": 2.2, "screening": 9.18e-05, "electrons": "23 σ, 22 π, 6 δ", "spin": 5, "S²": 8.75, "highest_filled_level_eV": -3.37, "dipole_D": -1.16, "next_configuration_eV": 0.6, "starts_tried": 16}, {"distance_Å": 2.4, "screening": 3.46e-05, "electrons": "23 σ, 22 π, 6 δ", "spin": 5, "S²": 8.75, "highest_filled_level_eV": -3.45, "dipole_D": -0.96, "next_configuration_eV": 0.39, "starts_tried": 20}, {"distance_Å": 2.6, "screening": 1.3e-05, "electrons": "23 σ, 22 π, 6 δ", "spin": 5, "S²": 8.75, "highest_filled_level_eV": -3.51, "dipole_D": -0.77, "next_configuration_eV": 0.25, "starts_tried": 22}]}, "convergence_with_the_basis": [{"distance_Å": 0.3, "r²SCAN_eV": {"double_zeta": 3196.5, "triple_zeta": 3179.1, "quadruple_zeta": 3177.4}, "triple_over_quadruple_in_%": 0.1}, {"distance_Å": 0.7, "r²SCAN_eV": {"double_zeta": 271.1, "triple_zeta": 268.7, "quadruple_zeta": 268.2}, "triple_over_quadruple_in_%": 0.2}, {"distance_Å": 1.2, "r²SCAN_eV": {"double_zeta": 30.77, "triple_zeta": 30.42, "quadruple_zeta": 30.29}, "triple_over_quadruple_in_%": 0.4}, {"distance_Å": 1.8, "r²SCAN_eV": {"double_zeta": 2.028, "triple_zeta": 1.995, "quadruple_zeta": 1.992}, "triple_over_quadruple_in_%": 0.2}], "against_VASP": {"about": "How close VASP's PAW files can come. These are other runs than those above: r²SCAN without spin and with Fermi smearing of 0.3 eV, for the pair and its atoms, so that both codes treat spin and occupations alike. The values are free energies. VASP had its PBE-made files, a cubic box of 11 Å and the stated cutoff. Its error is against PySCF with all electrons, and includes those of its frozen cores, its overlapping spheres, its cutoff and its box, and that of PySCF's basis. The box's reached 3.5% in tests with Cs, at 3 eV. VASP's error is given as a percentage only where the all-electron repulsion is over 3 eV. A null is a run that didn't converge or finish, as VASP's may not where its spheres overlap far.", "values": [{"distance_Å": 0.8, "all_electrons_eV": 158.8, "VASP_eV": {"Ne and Nb_pv at 400 eV": 251.7, "Ne and Nb_sv at 400 eV": 172.4, "Ne_GW and Nb_sv_GW at 900 eV": 189.2}, "error_in_%": {"Ne and Nb_pv at 400 eV": 58.5, "Ne and Nb_sv at 400 eV": 8.6, "Ne_GW and Nb_sv_GW at 900 eV": 19.2}}, {"distance_Å": 0.9, "all_electrons_eV": 99.65, "VASP_eV": {"Ne and Nb_pv at 400 eV": 162.3, "Ne and Nb_sv at 400 eV": 107.7, "Ne_GW and Nb_sv_GW at 900 eV": 113.9}, "error_in_%": {"Ne and Nb_pv at 400 eV": 62.9, "Ne and Nb_sv at 400 eV": 8.1, "Ne_GW and Nb_sv_GW at 900 eV": 14.3}}, {"distance_Å": 1.0, "all_electrons_eV": 65.0, "VASP_eV": {"Ne and Nb_pv at 400 eV": 102.6, "Ne and Nb_sv at 400 eV": 66.85, "Ne_GW and Nb_sv_GW at 900 eV": 70.49}, "error_in_%": {"Ne and Nb_pv at 400 eV": 57.9, "Ne and Nb_sv at 400 eV": 2.9, "Ne_GW and Nb_sv_GW at 900 eV": 8.5}}, {"distance_Å": 1.1, "all_electrons_eV": 43.03, "VASP_eV": {"Ne and Nb_pv at 400 eV": 63.62, "Ne and Nb_sv at 400 eV": 42.06, "Ne_GW and Nb_sv_GW at 900 eV": 44.94}, "error_in_%": {"Ne and Nb_pv at 400 eV": 47.9, "Ne and Nb_sv at 400 eV": -2.2, "Ne_GW and Nb_sv_GW at 900 eV": 4.4}}, {"distance_Å": 1.2, "all_electrons_eV": 28.46, "VASP_eV": {"Ne and Nb_pv at 400 eV": 38.78, "Ne and Nb_sv at 400 eV": 27.33, "Ne_GW and Nb_sv_GW at 900 eV": 29.13}, "error_in_%": {"Ne and Nb_pv at 400 eV": 36.3, "Ne and Nb_sv at 400 eV": -4.0, "Ne_GW and Nb_sv_GW at 900 eV": 2.3}}, {"distance_Å": 1.3, "all_electrons_eV": 18.67, "VASP_eV": {"Ne and Nb_pv at 400 eV": 23.46, "Ne and Nb_sv at 400 eV": 18.32, "Ne_GW and Nb_sv_GW at 900 eV": 18.93}, "error_in_%": {"Ne and Nb_pv at 400 eV": 25.7, "Ne and Nb_sv at 400 eV": -1.9, "Ne_GW and Nb_sv_GW at 900 eV": 1.4}}, {"distance_Å": 1.4, "all_electrons_eV": 12.09, "VASP_eV": {"Ne and Nb_pv at 400 eV": 14.22, "Ne and Nb_sv at 400 eV": 12.26, "Ne_GW and Nb_sv_GW at 900 eV": 12.23}, "error_in_%": {"Ne and Nb_pv at 400 eV": 17.6, "Ne and Nb_sv at 400 eV": 1.4, "Ne_GW and Nb_sv_GW at 900 eV": 1.2}}, {"distance_Å": 1.5, "all_electrons_eV": 7.718, "VASP_eV": {"Ne and Nb_pv at 400 eV": 8.684, "Ne and Nb_sv at 400 eV": 7.978, "Ne_GW and Nb_sv_GW at 900 eV": 7.81}, "error_in_%": {"Ne and Nb_pv at 400 eV": 12.5, "Ne and Nb_sv at 400 eV": 3.4, "Ne_GW and Nb_sv_GW at 900 eV": 1.2}}, {"distance_Å": 1.6, "all_electrons_eV": 4.862, "VASP_eV": {"Ne and Nb_pv at 400 eV": 5.361, "Ne and Nb_sv at 400 eV": 5.017, "Ne_GW and Nb_sv_GW at 900 eV": 4.918}, "error_in_%": {"Ne and Nb_pv at 400 eV": 10.3, "Ne and Nb_sv at 400 eV": 3.2, "Ne_GW and Nb_sv_GW at 900 eV": 1.1}}, {"distance_Å": 1.8, "all_electrons_eV": 1.879, "VASP_eV": {"Ne and Nb_pv at 400 eV": 2.097, "Ne and Nb_sv at 400 eV": 1.911, "Ne_GW and Nb_sv_GW at 900 eV": 1.892}}, {"distance_Å": 2.0, "all_electrons_eV": 0.736, "VASP_eV": {"Ne and Nb_pv at 400 eV": 0.837, "Ne and Nb_sv at 400 eV": 0.75, "Ne_GW and Nb_sv_GW at 900 eV": 0.737}}]}, "run_times": ["a free atom's levels in PySCF, in r²SCAN and then Hartree–Fock, to choose its frozen core, 2 runs (1 atoms): 2 to 13 s each on 16 vCPUs (AMD EPYC).", "all-electron runs of a free atom in PySCF: a search of its configurations in r²SCAN, and then LDA, PBE0, ωB97M-V, Hartree–Fock, MP2 and CCSD(T), 2 runs (1 atoms): 15 to 364 s each on 16 vCPUs (AMD EPYC).", "all-electron runs of the pair at each distance in PySCF: a search of its configurations in r²SCAN, and then LDA, PBE0, ωB97M-V, Hartree–Fock, MP2 and CCSD(T) (2 atoms): 3,352 s on 32 vCPUs (AMD EPYC).", "a search of the pair's configurations, in all-electron Hartree–Fock in PySCF (2 atoms): 1,033 s on 16 vCPUs (Intel Xeon).", "all-electron runs of a free atom in PySCF, from each high-spin filling of its s and d orbitals: r²SCAN, LDA, PBE0, ωB97M-V, Hartree–Fock, MP2 and CCSD(T) (1 atoms): 454 s on 16 vCPUs (Intel Xeon).", "all-electron r²SCAN single points without spin in PySCF, of the pair and its atoms (2 atoms): 60 s on 16 vCPUs (Intel Xeon)."]}